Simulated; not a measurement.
{"formula": "SrCaF4", "space_group": "R-3m", "property": "point defect", "of": {"defect": "Sr on Ca's site"}, "method": {"name": "DD-RSH-CAM supercell at one k-point, with the atoms held where r²SCAN left them after a search in PBEsol, and corrected for its size", "program": "VASP 6.6.1, with our DFT code for the band gap and the permittivities, and pydefect 0.10.1 for the correction"}, "notes": ["Charges from +2 to −2 were calculated, in a supercell of 66 atoms whose images lie 10.5 Å apart. There, at one mean-value k-point, away from Γ, VASP relaxed 17 defect structures with PBEsol, and then, with r²SCAN, the best at each charge that the defect held. A relaxation stops, often at its first step in the second functional, once it is predicted to gain under 4 meV more in the first or 8 meV in the second, and that gain is counted. One that runs out of steps may have up to 50 meV left. The size correction (after Kumagai and Oba) uses a static permittivity of 6.8 to 7.6 by axis.", "An electron that might trap itself beside it wasn't sought. This Sr has no valence electron left to give once the defect's charge is 0, so at +2 the further holes are on the host's atoms. Only the nearest neighbours are listed, so longer bonds may be left out.", "In our tests on seven alkali halides, DD-RSH-CAM's gap was within 0.45 eV of the measured one in five, and 0.8 and 1.3 eV too wide in the two fluorides. So this gap may be too wide, and levels may lie nearer one edge or both than is given.", "The remaining notes are on the crystal's structure and ground state.", "The gap of a halide in r²SCAN is typically 25 to 35% too narrow, by our tests."], "caution": "Some of these results are doubtful; see the notes after them.", "structure": {"cell": {"a": 3.979, "c": 19.408}, "sites": [["Sr", "3a", 0, 0, 0], ["Ca", "3b", 0, 0, 0.5], ["F", "6c", 0, 0, 0.1292], ["F", "6c", 0, 0, 0.3794]], "relaxed_in": "r²SCAN", "starting_structure": "a calculated one from the Alexandria database"}, "values": {"host_band_gap_eV": 12.97, "stable_charges": null, "transition_levels": [{"charges": "+2/+1", "above_valence_band_eV": null, "below_conduction_band_eV": null}, {"charges": "+1/0", "above_valence_band_eV": null, "below_conduction_band_eV": null}]}, "ground_state": {"method": "r²SCAN", "program": "our DFT code", "energy_above_hull_meV_per_atom": 15, "magnetic_order": "none"}, "notes_on_the_results": {"notes": ["VASP then ran DD-RSH-CAM on three of the defect's structures and on the perfect cell, with the atoms held. Those are the states that were stable in r²SCAN or might become so, and the hybrid hasn't tested any other charge. The valence-band top is the perfect cell's highest level, moved by r²SCAN's step from its k-point to the true top, and the gap of 13.0 eV is DD-RSH-CAM's by our DFT code. DD-RSH-CAM's share of exact exchange falls from 100% at short range to 46% at long range, which is the inverse of the crystal's electronic permittivity, and is half way between at 0.3 Å.", "The study in r²SCAN has these doubts. A hole traps itself beside it by 2.10 eV, and in the perfect crystal by 2.08 eV, so the defect hardly binds it, and the energy and levels at a charge of +1 aren't counted. The hybrid ran only on its structures, so a level beside a charge of +1 isn't settled here either.", "As the Fermi level rises through the gap, the defect's charge seems to go from +2 to +1, then 0. (+2/+1) isn't settled, and came out 1.08 eV above the valence-band top and 11.90 eV below the conduction-band bottom. (+1/0) isn't settled, and came out 3.39 eV above the valence-band top and 9.58 eV below the conduction-band bottom. No negative state was found to be stable in the gap.", "Counting from the valence-band top, the study from r²SCAN's energies, in HSE06's gap of 9.0 eV, has (+1/0) at 2.10 eV. That puts (+1/0) 6.93 eV below HSE06's conduction-band bottom. That study's energy at a charge of +1 isn't plain r²SCAN's, whose self-interaction tends to spread a carrier. The trapped hole's energy is taken from its orbital, as calculated in the same structure without that carrier. Not all of that study's levels are settled.", "At a charge of 0, it has 8 F at 2.44 to 2.49 Å, where Ca had 8 F at 2.34 to 2.41 Å. At a charge of +1, with one unpaired electron and 99% of the atoms' spin on two F, it has 8 F at 2.41 to 2.70 Å, where Ca had 8 F at 2.34 to 2.41 Å. At a charge of +2, it has 8 F at 2.35 to 2.52 Å, where Ca had 8 F at 2.34 to 2.41 Å, and lies 0.3 Å off the site, and one F atom has moved 1.7 Å towards the defect's site, and two F have formed a bond of 1.66 Å.", "At a charge of +2, DD-RSH-CAM leaves a force of 3.2 eV/Å, net of any in the perfect cell, on an atom, so that state might gain up to some tenths of an eV by relaxing. With self-interaction taken out, the study in r²SCAN traps a hole 2.10 eV from the valence-band top, at a charge of +1. Methods can differ by half an eV or more on such a carrier, even on one structure.", "Another form of this crystal is 1 meV per atom lower, so this one may be unstable to a distortion that this supercell can't hold."], "on_the_method": {"known_error": "This sort of defect wasn't checked systematically, but donors' levels deeper than 0.1 eV were 0.4 eV from measured ones on average, and anion vacancies' 0.2 eV."}}, "run_times": {"this_property": ["Our DFT code, r²SCAN DFPT permittivity and Born charges with their ground state (6 atoms, 108 k-points, further k-points of its own for the field's response): 12 s on 4 vCPUs (AMD EPYC).", "Our DFT code, RPA@r²SCAN dielectric matrix at one q-point with its ground state (6 atoms, 4 k-points, 796 empty bands, 150 eV screening cutoff): 12 s on 4 vCPUs (Intel Xeon).", "Our DFT code, DD-RSH-CAM single point (6 atoms, 64 k-points): 6 s on 16 vCPUs (AMD EPYC).", "Our DFT code, DD-RSH-CAM's screened stand-in single point with band energies (6 atoms, 64 k-points, bands at 1 k-point): 15 s on 16 vCPUs (Intel Xeon).", "Our DFT code, r²SCAN single point (6 atoms, 108 k-points): 5 s on 4 vCPUs (Intel Xeon).", "Our DFT code, HSE06 single point with band energies (6 atoms, 64 k-points, bands at 1 k-point): 9 s on 16 vCPUs (AMD EPYC).", "Our DFT code, r²SCAN single point with band energies (6 atoms, 256 k-points, bands at 4 k-points): 8 s on 4 vCPUs (Intel Xeon).", "Our DFT code, r²SCAN DFPT Γ-point phonons, permittivity and Born charges with their ground state (6 atoms, 108 k-points, further k-points of its own for the field's response): 30 s on 4 vCPUs (Intel Xeon).", "pydefect, finite-size charge corrections, 21 runs: 2 to 3 s each on 4 vCPUs (AMD EPYC), summing to 60 s.", "Its runs, timed or not, include those on the perfect crystal, and the semilocal search for the defect's structures."]}}